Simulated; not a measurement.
{"formula": "AgCu2VSe4", "space_group": "P-42m", "property": "band gap", "method": {"name": "HSE06, without phonons or spin–orbit coupling, but for the values that name the coupling", "program": "dft", "known_error": "In our tests on nine compounds of Cu with an early transition metal, HSE06 was usually too wide, by 0.3 eV on average, and in two such oxides of Ag it was within 0.25."}, "values": {"band_gap_eV": 1.62, "gap_type": "indirect", "valence_top_at": "A", "conduction_bottom_at": "Z", "least_direct_gap_eV": 1.94, "least_direct_gap_at": "R", "band_gap_with_spin_orbit_eV": 1.6}, "structure": {"cell": {"a": 5.614, "c": 6.082}, "sites": [["Ag", "1a", 0, 0, 0], ["Cu", "2f", 0.5, 0, 0.5], ["V", "1c", 0, 0, 0.5], ["Se", "4n", 0.2466, 0.2466, 0.2834]], "relaxed_in": "r²SCAN", "starting_structure": "a calculated one, made by putting other elements into a structure from the Materials Project or the Crystallography Open Database and relaxing it with the learned potential PET-OMat"}, "ground_state": {"method": "r²SCAN", "program": "dft", "energy_above_hull_meV_per_atom": 0, "band_gap_eV": 0.86, "magnetic_order": "none"}, "notes_on_the_results": {"notes": ["The gap with spin–orbit coupling is HSE06's, less the 0.02 eV that the coupling takes from the gap in r²SCAN on this structure."]}, "run_times": {"this_property": ["HSE06 single point with band energies (8 atoms, 5×5×5 k-mesh, bands at 6 k-points): 88 s on 16 vCPUs (AMD EPYC).", "r²SCAN+SOC single point with band energies (8 atoms, 5×5×5 k-mesh, with a search for the band edges over many further k-points): 32 s on 16 vCPUs (AMD EPYC).", "Together these used 32 vCPU-minutes.", "Of these, the runs added for a study of the band edges with spin–orbit coupling (methods run: r²SCAN+SOC) used 8.5 vCPU-minutes.", "A calculation may also rest on runs that weren't added for it."]}}